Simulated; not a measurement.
{"material": "PtGa₂ on N-terminated diamond(111)", "family": "contacts to diamond", "design": {"semiconductor": "diamond", "face": "(111)", "contact": "PtGa2", "termination": "N"}, "name": "PtGa₂ on N-terminated diamond(111)", "semiconductor": "diamond", "semiconductor_face": "(111)", "contact": "PtGa2", "contact_structure": "fluorite type", "contact_space_group": "Fm-3m", "spin": "none, so any magnetic order is left out", "terminating_element": "N", "segregated_element": null, "method": "Periodic cells of alternating semiconductor and contact, each with two interfaces and its own orientation of the contact, which takes the strain. The learned potential PET-MAD chose each cell's endings and arrangement. Our DFT code then relaxed all but the semiconductor's middle in r²SCAN (PAW, 480 eV). A barrier joins r²SCAN's Fermi level to the bulk's HSE06 band edges through the electrostatic potential in that middle, with spin–orbit coupling in the valence edge. It and the interface energy are means of the cell's two interfaces. The interface energy is against the bulk semiconductor and the strained contact, whose strain energy is the learned potential's, at the chemical potentials given, which are in the middle of any range that is left free, and against the pure element for any added atoms. That with no reservoir has each cell at the potentials that favour it least, of those that the two crystals allow. A relaxation has settled once its forces are under 0.12 eV/Å and the next step promises under 0.03 eV, or once they are under 0.35 eV/Å and two steps have gained under 0.03 eV.", "check_against_measurements": {"summary": "This method failed its comparison with measurements on such contacts. Against published hole barriers of 38 contacts on bare or terminated diamond, it was 0.62 eV off (root mean square), and 0.31 eV too high on average. The difference between two contacts or terminations was 0.66 eV off, which ties with the 0.67 eV of predicting none. Compounds and interface energies are unchecked. That comparison came before terminated faces were made to keep their order, and a rerun of most of those cases was no better. The calculated gap is 5.30 eV, against a measured 5.47 (as quoted by Baumann and Nemanich, Journal of Applied Physics 83, 2072, 1998). So these values are this method's, and aren't known to be a real contact's.", "properties": {}}, "notes": ["with one cell, the barrier is that of the arrangement found, and another search could give a different one", "every interface is clean and at 0 K; the search lets the outer 3 to 4 Å of each crystal mix, which for a reactive metal can take up most or all of the contact, as that may be only 11 Å thick", "the search is short and can miss the lowest arrangement, and the barriers have no image lowering or band bending", "the k-mesh is shifted to leave out the zone's centre, so states at a band's very edge aren't sampled; a negative barrier means that the Fermi level lies in the band, and its size is rough", "VASP supplied the band edges' small steps from the k-mesh to the true extrema, and the spin–orbit shift", "each face has one terminating atom for each of its outer atoms, and the search favoured arrangements that keep that layer on it under the contact"], "electron_barrier_eV": 0.82, "hole_barrier_eV": 4.48, "hse06_band_gap_eV": 5.3, "interface_energy_J_per_m2": 3.79, "interface_energy_with_no_reservoir_J_per_m2": 3.79, "values_are": "means over the cells", "cells_without_a_result": 0, "barrier_standard_error_eV": 0.17, "barrier_standard_error_is": "from the 0.17 eV by which such a contact's cells usually scatter", "chemical_potentials_against_the_elements_eV": {"C": 0.0, "Pt": -0.95, "Ga": -0.47}, "cells": [{"contact_face": "(111)", "contact_strains_percent": [3.9, 3.9], "area_angstrom2": 32.9, "formula": "C108Ga16N12Pt8", "electron_barrier_eV": 0.82, "hole_barrier_eV": 4.48, "interface_energy_J_per_m2": 3.79, "k_mesh": [6, 4, 1], "largest_force_eV_per_angstrom": 0.184, "relaxation_settled": true, "thickest_mixed_layer_angstrom": 0.0, "contact_atoms": 24, "contact_atoms_over_3.6_angstrom_from_the_semiconductors": 24, "structure_from_the_learned_potential": {"lattice_angstrom": [[0.0, 4.361, 0.0], [-7.553, 0.0, 0.0], [3.203, -0.242, 34.147]], "species": ["Ga", "Ga", "Ga", "Ga", "Pt", "Pt", "Ga", "Ga", "N", "N", "N", "N", "N", "N", "C", "C", "C", "C", "C", "C", "C", "C", "C", "C", "C", "C", "C", "C", "C", "C", "C", "C", "C", "C", "C", "C", "C", "C", "C", "C", "C", "C", "C", "C", "C", "C", "C", "C", "C", "C", "C", "C", "C", "C", "C", "C", "C", "C", "C", "C", "C", "C", "C", "C", "C", "C", "C", "C", "C", "C", "C", "C", "C", "C", "C", "C", "C", "C", "C", "C", "C", "C", "C", "C", "C", "C", "C", "C", "C", "C", "C", "C", "C", "C", "C", "C", "C", "C", "C", "C", "C", "C", "C", "C", "C", "C", "C", "C", "C", "C", "C", "C", "C", "C", "C", "C", "C", "C", "C", "C", "C", "C", "N", "N", "N", "N", "N", "N", "Ga", "Ga", "Pt", "Pt", "Ga", "Ga", "Ga", "Ga", "Pt", "Pt", "Ga", "Ga", "Ga", "Ga", "Pt", "Pt"], "cartesian_positions_angstrom": [[-7.503, 0.059, -15.881], [-3.726, 2.24, -15.882], [-1.236, 2.192, -14.084], [-5.013, 0.012, -14.084], [-7.536, 0.003, -13.394], [-3.76, 2.184, -13.396], [-6.277, 2.187, -12.896], [-2.501, 0.006, -12.898], [-6.3, 2.175, -10.534], [-2.522, -0.005, -10.541], [-5.041, 4.357, -10.511], [-0.005, 4.354, -10.505], [-1.262, 2.175, -10.507], [-3.781, 2.178, -10.512], [-2.516, 2.891, -10.005], [-6.294, 0.71, -10.004], [-5.031, 2.915, -10.004], [-1.254, 0.732, -10.0], [-0.017, 2.904, -10.001], [-3.794, 0.725, -10.002], [-6.301, 0.724, -8.472], [-5.046, 2.903, -8.473], [-2.522, 2.904, -8.472], [-1.265, 0.719, -8.47], [-7.554, 2.902, -8.473], [-3.779, 0.722, -8.472], [-3.783, 3.63, -7.961], [-5.041, 1.45, -7.961], [-6.302, 3.629, -7.958], [-0.006, 1.45, -7.96], [-1.261, 3.628, -7.957], [-2.522, 1.446, -7.957], [-3.777, 3.636, -6.416], [-5.036, 1.451, -6.416], [-0.004, 1.448, -6.415], [-6.298, 3.632, -6.417], [-1.261, 3.632, -6.415], [-2.518, 1.449, -6.417], [-1.262, 2.179, -5.904], [-0.002, 4.354, -5.903], [-5.04, 4.358, -5.904], [-2.518, -0.003, -5.903], [-6.297, 2.178, -5.906], [-3.775, 2.18, -5.904], [-1.265, 2.178, -4.364], [-2.52, 4.358, -4.365], [-7.561, -0.005, -4.362], [-6.295, 2.174, -4.364], [-3.78, 2.182, -4.363], [-5.036, -0.005, -4.362], [-3.777, 0.726, -3.855], [-5.04, 2.903, -3.85], [-1.264, 0.725, -3.85], [-2.521, 2.907, -3.85], [-6.299, 0.72, -3.854], [-7.555, 2.9, -3.854], [-3.777, 0.727, -2.313], [-5.036, 2.907, -2.313], [-1.259, 0.727, -2.313], [-2.518, 2.907, -2.313], [-6.294, 0.727, -2.313], [-7.553, 2.907, -2.313], [-2.518, 1.454, -1.799], [-3.777, 3.634, -1.799], [0.0, 1.454, -1.799], [-1.259, 3.634, -1.799], [-5.036, 1.454, -1.799], [-6.294, 3.634, -1.799], [-2.518, 1.454, -0.257], [-3.777, 3.634, -0.257], [0.0, 1.454, -0.257], [-1.259, 3.634, -0.257], [-5.036, 1.454, -0.257], [-6.294, 3.634, -0.257], [-1.259, 2.18, 0.257], [-2.518, 4.361, 0.257], [-6.294, 2.18, 0.257], [0.0, 4.361, 0.257], [-3.777, 2.18, 0.257], [-5.036, 4.361, 0.257], [-1.259, 2.18, 1.799], [-2.518, 4.361, 1.799], [-6.294, 2.18, 1.799], [0.0, 4.361, 1.799], [-3.777, 2.18, 1.799], [-5.036, 4.361, 1.799], [0.0, 2.907, 2.313], [-1.259, 0.727, 2.313], [-5.036, 2.907, 2.313], [-6.294, 0.727, 2.313], [-2.518, 2.907, 2.313], [-3.777, 0.727, 2.313], [-0.004, 2.907, 3.851], [-1.258, 0.725, 3.858], [-5.038, 2.906, 3.853], [-6.295, 0.728, 3.854], [-2.519, 2.904, 3.851], [-3.776, 0.728, 3.854], [-1.262, 3.63, 4.366], [-3.776, 3.631, 4.364], [-6.299, 3.632, 4.364], [-2.516, 1.455, 4.366], [0.0, 1.457, 4.365], [-5.035, 1.452, 4.366], [-5.036, 1.453, 5.907], [-3.776, 3.636, 5.907], [-6.297, 3.636, 5.907], [-1.261, 3.632, 5.908], [0.002, 1.451, 5.909], [-2.518, 1.45, 5.911], [-5.036, -0.004, 6.416], [-2.516, -0.003, 6.411], [-3.781, 2.183, 6.418], [-6.291, 2.186, 6.418], [-0.006, 4.359, 6.411], [-1.256, 2.178, 6.415], [-6.301, 2.169, 7.95], [-1.265, 2.191, 7.946], [-2.526, 4.345, 7.935], [-3.764, 2.18, 7.949], [-5.04, 0.011, 7.943], [-7.543, 4.356, 7.94], [-7.556, 2.906, 8.454], [-6.297, 0.721, 8.452], [-3.774, 0.723, 8.451], [-2.518, 2.907, 8.451], [-1.265, 0.723, 8.484], [-5.036, 2.91, 8.485], [-1.267, 0.722, 10.85], [-5.044, 2.901, 10.85], [-3.784, 0.72, 11.339], [-0.008, 2.901, 11.34], [-6.305, 0.715, 12.032], [-2.528, 2.896, 12.032], [-3.802, 0.678, 13.826], [-7.578, 2.859, 13.826], [-6.309, 0.696, 14.594], [-2.532, 2.877, 14.594], [-1.285, 0.678, 15.116], [-5.061, 2.859, 15.116], [-6.817, -0.182, 16.976], [-3.041, 1.998, 16.976], [-5.57, 1.98, 17.502], [-1.793, -0.201, 17.502]]}, "structure_relaxed_in_r2scan": {"lattice_angstrom": [[0.0, 4.361, 0.0], [-7.553, 0.0, 0.0], [3.57, 0.103, 36.17]], "species": ["Ga", "Ga", "Ga", "Ga", "Pt", "Pt", "Ga", "Ga", "N", "N", "N", "N", "N", "N", "C", "C", "C", "C", "C", "C", "C", "C", "C", "C", "C", "C", "C", "C", "C", "C", "C", "C", "C", "C", "C", "C", "C", "C", "C", "C", "C", "C", "C", "C", "C", "C", "C", "C", "C", "C", "C", "C", "C", "C", "C", "C", "C", "C", "C", "C", "C", "C", "C", "C", "C", "C", "C", "C", "C", "C", "C", "C", "C", "C", "C", "C", "C", "C", "C", "C", "C", "C", "C", "C", "C", "C", "C", "C", "C", "C", "C", "C", "C", "C", "C", "C", "C", "C", "C", "C", "C", "C", "C", "C", "C", "C", "C", "C", "C", "C", "C", "C", "C", "C", "C", "C", "C", "C", "C", "C", "C", "C", "N", "N", "N", "N", "N", "N", "Ga", "Ga", "Pt", "Pt", "Ga", "Ga", "Ga", "Ga", "Pt", "Pt", "Ga", "Ga", "Ga", "Ga", "Pt", "Pt"], "cartesian_positions_angstrom": [[-7.647, 0.016, -16.944], [-3.871, 2.196, -16.944], [-1.171, 2.232, -15.044], [-4.948, 0.052, -15.044], [-7.442, 0.058, -14.429], [-3.666, 2.238, -14.43], [-6.176, 2.242, -13.949], [-2.4, 0.062, -13.95], [-6.29, 2.177, -10.529], [-2.513, -0.004, -10.525], [-5.034, 4.361, -10.525], [-0.002, 4.363, -10.525], [-1.257, 2.181, -10.522], [-3.778, 2.182, -10.521], [-2.518, 2.904, -10.023], [-6.294, 0.724, -10.023], [-5.035, 2.908, -10.023], [-1.258, 0.728, -10.022], [0.004, 2.908, -10.023], [-3.773, 0.727, -10.024], [-6.293, 0.724, -8.477], [-5.035, 2.908, -8.478], [-2.514, 2.907, -8.478], [-1.256, 0.728, -8.478], [-7.552, 2.906, -8.477], [-3.777, 0.728, -8.477], [-3.774, 3.634, -7.966], [-5.037, 1.455, -7.965], [-6.294, 3.632, -7.965], [0.004, 1.454, -7.965], [-1.256, 3.636, -7.965], [-2.516, 1.453, -7.967], [-3.774, 3.634, -6.424], [-5.033, 1.453, -6.424], [0.001, 1.453, -6.423], [-6.293, 3.635, -6.424], [-1.259, 3.636, -6.424], [-2.518, 1.454, -6.425], [-1.258, 2.182, -5.91], [0.001, 4.36, -5.91], [-5.033, 4.36, -5.91], [-2.517, 0.002, -5.909], [-6.292, 2.181, -5.912], [-3.775, 2.181, -5.906], [-1.257, 2.181, -4.369], [-2.517, 4.36, -4.368], [-7.552, 0.001, -4.369], [-6.294, 2.181, -4.372], [-3.778, 2.18, -4.365], [-5.037, -0.001, -4.369], [-3.778, 0.725, -3.854], [-5.037, 2.908, -3.854], [-1.257, 0.728, -3.855], [-2.517, 2.906, -3.855], [-6.293, 0.729, -3.854], [-7.552, 2.908, -3.855], [-3.777, 0.727, -2.313], [-5.036, 2.907, -2.313], [-1.259, 0.727, -2.313], [-2.518, 2.907, -2.313], [-6.294, 0.727, -2.313], [-7.553, 2.907, -2.313], [-2.518, 1.454, -1.799], [-3.777, 3.634, -1.799], [0.0, 1.454, -1.799], [-1.259, 3.634, -1.799], [-5.036, 1.454, -1.799], [-6.294, 3.634, -1.799], [-2.518, 1.454, -0.257], [-3.777, 3.634, -0.257], [0.0, 1.454, -0.257], [-1.259, 3.634, -0.257], [-5.036, 1.454, -0.257], [-6.294, 3.634, -0.257], [-1.259, 2.18, 0.257], [-2.518, 4.361, 0.257], [-6.294, 2.18, 0.257], [0.0, 4.361, 0.257], [-3.777, 2.18, 0.257], [-5.036, 4.361, 0.257], [-1.259, 2.18, 1.799], [-2.518, 4.361, 1.799], [-6.294, 2.18, 1.799], [0.0, 4.361, 1.799], [-3.777, 2.18, 1.799], [-5.036, 4.361, 1.799], [0.0, 2.907, 2.313], [-1.259, 0.727, 2.313], [-5.036, 2.907, 2.313], [-6.294, 0.727, 2.313], [-2.518, 2.907, 2.313], [-3.777, 0.727, 2.313], [-0.0, 2.905, 3.854], [-1.259, 0.723, 3.856], [-5.036, 2.906, 3.855], [-6.296, 0.726, 3.854], [-2.517, 2.903, 3.854], [-3.777, 0.724, 3.855], [-1.26, 3.63, 4.37], [-3.776, 3.63, 4.367], [-6.295, 3.632, 4.366], [-2.519, 1.45, 4.369], [-0.002, 1.451, 4.368], [-5.036, 1.451, 4.367], [-5.036, 1.452, 5.91], [-3.778, 3.63, 5.91], [-6.292, 3.632, 5.91], [-1.258, 3.632, 5.913], [0.001, 1.45, 5.912], [-2.518, 1.448, 5.912], [-5.035, -0.003, 6.423], [-2.518, -0.006, 6.421], [-3.778, 2.177, 6.423], [-6.294, 2.179, 6.423], [-0.0, 4.357, 6.422], [-1.26, 2.176, 6.422], [-6.298, 2.174, 7.967], [-1.259, 2.181, 7.968], [-2.518, 4.355, 7.965], [-3.776, 2.176, 7.967], [-5.036, 0.001, 7.967], [-7.555, 4.356, 7.966], [-7.553, 2.905, 8.464], [-6.298, 0.72, 8.466], [-3.775, 0.724, 8.462], [-2.52, 2.901, 8.468], [-1.26, 0.726, 8.476], [-5.037, 2.905, 8.473], [-1.391, 0.63, 11.73], [-5.168, 2.811, 11.729], [-3.901, 0.634, 12.189], [-0.125, 2.814, 12.189], [-6.398, 0.635, 12.796], [-2.621, 2.816, 12.796], [-3.734, 0.613, 14.71], [-7.51, 2.793, 14.71], [-6.22, 0.628, 15.374], [-2.443, 2.809, 15.374], [-1.219, 0.603, 16.054], [-4.996, 2.783, 16.054], [-6.593, 0.124, 17.874], [-2.816, 2.305, 17.874], [-5.37, 2.277, 18.549], [-1.593, 0.097, 18.548]]}}], "run_times": ["structure search with the learned potential PET-MAD, 2 runs (144 to 224 atoms): 1,270 to 1,990 s each on 16 vCPUs (AMD EPYC).", "r²SCAN relaxation in our DFT code (144 atoms): 951 s on 16 vCPUs (Intel Xeon).", "r²SCAN single point in our DFT code (144 atoms): 470 s on 16 vCPUs (Intel Xeon)."]}